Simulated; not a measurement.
{"formula": "NaAgSe", "space_group": "P4/nmm", "property": "band gap", "method": {"name": "HSE06, without phonons or spin–orbit coupling, but for the values that name the coupling", "program": "dft", "known_error": "In our tests on 80 compounds of Cu or Ag, HSE06 missed the measured gap by 0.35 eV on average, and was usually too narrow."}, "values": {"band_gap_eV": 0.94, "gap_type": "direct", "valence_top_at": "Γ", "conduction_bottom_at": "Γ", "least_direct_gap_eV": 0.94, "band_gap_with_spin_orbit_eV": 0.85}, "structure": {"origin_choice": 2, "cell": {"a": 4.223, "c": 7.296}, "sites": [["Na", "2c", 0.25, 0.25, 0.3425], ["Ag", "2a", 0.75, 0.25, 0], ["Se", "2c", 0.25, 0.25, 0.7486]], "relaxed_in": "r²SCAN", "starting_structure": "a calculated one, made by putting other elements into a structure from the Materials Project or the Crystallography Open Database and relaxing it with the learned potential PET-OMat"}, "ground_state": {"method": "r²SCAN", "program": "dft", "energy_above_hull_meV_per_atom": 0, "band_gap_eV": 0.55, "magnetic_order": "none"}, "notes_on_the_results": {"notes": ["The gap with spin–orbit coupling is HSE06's, less the 0.09 eV that the coupling takes from the gap in r²SCAN on this structure."]}, "run_times": {"this_property": ["HSE06 single point, 2 runs (6 atoms, 128 k-points): 8 s each on 16 vCPUs (AMD EPYC).", "r²SCAN+SOC single point with band energies (6 atoms, 128 k-points, with a search for the band edges over many further k-points): 8 s on 16 vCPUs (Intel Xeon).", "Together these used 6.4 vCPU-minutes.", "Of these, the runs added for a study of the band edges with spin–orbit coupling (methods run: r²SCAN+SOC) used 2.1 vCPU-minutes.", "A calculation may also rest on runs that weren't added for it."]}}